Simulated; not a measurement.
{"material": "Sr₀.₅Pb₀.₅TiO₃/K₀.₅Na₀.₅TaO₃ on SrTiO₃(001)", "family": "junctions of perovskite oxides", "design": {"substrate": "SrTiO3", "face": "001", "first": "Sr0.5Pb0.5TiO3", "second": "K0.5Na0.5TaO3"}, "junction": "Sr₀.₅Pb₀.₅TiO₃/K₀.₅Na₀.₅TaO₃ on SrTiO₃(001)", "structure": "perovskite", "substrate": "SrTiO₃", "face": "(001)", "method": {"program": "dft", "version": "0.2.0 for most permittivities and relaxations of superlattices", "settings": "PAW at 520 eV. Each layer is relaxed in r²SCAN as a strained bulk crystal. Its band edges are those of a dielectric-dependent hybrid, which is PBE0 with its share of exact exchange set once to the inverse of the layer's electronic permittivity in r²SCAN. r²SCAN adds the shifts from a finer k-mesh and from spin–orbit coupling. The potentials at the atoms of an r²SCAN superlattice line up the two layers, whose middles are held while the interfaces relax, and the barriers are the mean of its two interfaces'."}, "check_against_measurements": {"summary": "The barrier for holes was compared with five measured junctions (Schafranek et al., 2011; Treske et al., 2015; Baniecki et al., 2017; Kim et al., 2019; Hoffmann et al., 2026), which are too few for a verdict. Two of the five are photoemission values that their authors think 0.3 and 0.4 eV too small, and two more junctions were left out since laboratories disagree. Its mean error was 0.58 eV in a value, more than the measured values' mean size of 0.34 eV, and 0.43 eV in a change between two junctions, which beats predicting no change (0.73 eV) only through one of the five. Two barriers calculated as 1.1 eV were measured as 0.16 and 0.30 eV, and one calculated as −0.54 eV as 0.15 eV. HSE06, which hadn't been chosen beforehand, did better on the same five, with 0.37 eV in a value and 0.16 eV in a change. The barrier for electrons did worse than predicting no change, with a mean error of 1.2 eV on six junctions, whose values were derived from valence offsets and gaps, or from tunnelling fits that their authors call underestimates (Kim et al., 2017 and 2019; Cho et al., 2021). Alloys and the gaps are unchecked.", "properties": {"barrier for holes": {"bar": "missed, with too few cases, an error in a change of 0.43 eV, against a bar of 0.35 and 0.73 for predicting no change, and an error in a value of 0.58 eV, against a bar of 0.17", "least_change_taken_as_resolved": "0.75 eV"}}, "failed": {"barrier for electrons": "an error in a change of 0.83 eV, against a bar of 0.13 and 0.27 for predicting no change"}}, "warnings": "An alloy is one small ordered cell, the interfaces are undoped, and the atoms don't vibrate. Whether a layer could be grown, or would relax its strain, separate or take another structure, is untested. Each bulk layer keeps a centre of inversion, so a ferroelectric is calculated unpolarised. The superlattice's free planes can polarise. In five junctions with a titanate, barring their moves in the plane changed the r²SCAN line-up by up to 0.05 eV. Relaxed in the DFT code's r²SCAN, eleven alloys' lattice constants lay from 0.1% below to 0.8% above the interpolated ones, so an alloy's strains can be out by that much. Two B cations in equal amounts are in rock-salt order, whose gap may be far from a random alloy's. The layers share an AO plane at one interface and a BO₂ plane at the other, and the barriers are the mean of the two. Those planes leave no charge even where the cations' valences differ, so any electron gas is left out.", "definitions": "The barrier for electrons is the second layer's conduction edge less the first's, and that for holes is the first's valence edge less the second's. Of the four methods, the last is the result, and the only one that the check against measurements speaks of. The substrate only sets the lattice in the plane. Strain is positive under tension, against a lattice that in an alloy is interpolated linearly between calculated ones.", "barriers_from_the_first_layer_into_the_second_eV": {"r²SCAN": {"electrons": 0.164, "holes": 0.85}, "HSE06": {"electrons": 0.029, "holes": 1.134}, "dielectric-dependent hybrid": {"electrons": 0.244, "holes": 1.334}, "that hybrid with spin–orbit coupling": {"electrons": 0.123, "holes": 1.351}}, "calculated_alignment": "straddling (type I)", "layers": [{"material": "Sr₀.₅Pb₀.₅TiO₃", "is_an_ordered_model_of_an_alloy": true, "strains_along_the_cell_vectors_in_the_plane_percent": [-0.36, -0.36], "principal_strains_in_the_plane_percent": [-0.36, -0.36], "strain_along_the_growth_percent": 0.46, "mean_bonds_A": {"Ti–O": 1.961}, "mean_B_O_B_angles_degrees": {"in the plane": 172.2, "across the plane": 179.9}, "electronic_permittivity_r2scan": 6.53, "share_of_exact_exchange": 0.153, "orbitals_of_the_edges_r2scan": {"valence": {"O 2p": 0.734, "Pb 6s": 0.264}, "conduction": {"Ti 3d": 0.994}}, "gap_eV": {"r²SCAN": 1.791, "HSE06": 2.598, "dielectric-dependent hybrid": 2.571, "that hybrid with spin–orbit coupling": 2.535}, "structure_before_relaxing_A": {"symbols": ["O", "O", "O", "O", "O", "O", "O", "O", "O", "O", "O", "O", "Ti", "Ti", "Ti", "Ti", "Sr", "Pb", "Sr", "Pb"], "cell": [[5.524, 0.0, 0.0], [0.0, 5.524, 0.0], [0.0, 0.0, 7.857019]], "positions": [[1.2429, 1.5191, -0.196435], [4.0049, 1.2429, 0.196435], [1.5191, 4.2811, -0.196435], [4.2811, 4.0049, 0.196435], [0.276186, 0.0, 1.964255], [2.485814, 2.762, 1.964255], [1.5191, 1.2429, 4.124945], [4.2811, 1.5191, 3.732074], [1.2429, 4.0049, 4.124945], [4.0049, 4.2811, 3.732074], [-0.276186, 0.0, 5.892764], [3.038186, 2.762, 5.892764], [0.0, 0.0, 0.0], [2.762, 2.762, 0.0], [0.0, 0.0, 3.928509], [2.762, 2.762, 3.928509], [2.762, 0.0, 1.964255], [0.0, 2.762, 1.964255], [2.762, 0.0, 5.892764], [0.0, 2.762, 5.892764]]}, "structure_after_relaxing_A": {"symbols": ["O", "O", "O", "O", "O", "O", "O", "O", "O", "O", "O", "O", "Ti", "Ti", "Ti", "Ti", "Sr", "Pb", "Sr", "Pb"], "cell": [[5.524, 0.0, 0.0], [0.0, 5.524, 0.0], [0.0, -0.000432, 7.875706]], "positions": [[1.302076, 1.459472, 7.873967], [4.034613, 1.272602, 0.001596], [1.489387, 4.250966, 7.87411], [4.221924, 4.064096, 0.00174], [0.002323, -0.000108, 1.968927], [2.759431, 2.761892, 1.968927], [1.489387, 1.272387, 3.93945], [4.221924, 1.459688, 3.936113], [1.302076, 4.06388, 3.939593], [4.034613, 4.251182, 3.936257], [5.521677, -0.000324, 5.90678], [2.764569, 2.761676, 5.90678], [-0.0, 0.0, 0.0], [2.762, 2.762, -0.0], [-0.0, -0.000216, 3.937853], [2.762, 2.761784, 3.937853], [2.762085, -0.000108, 1.968927], [0.00027, 2.761892, 1.968927], [2.761915, -0.000324, 5.90678], [-0.00027, 2.761676, 5.90678]]}}, {"material": "K₀.₅Na₀.₅TaO₃", "is_an_ordered_model_of_an_alloy": true, "strains_along_the_cell_vectors_in_the_plane_percent": [-0.77, -0.77], "principal_strains_in_the_plane_percent": [-0.77, -0.77], "strain_along_the_growth_percent": 1.34, "mean_bonds_A": {"Ta–O": 1.974}, "mean_B_O_B_angles_degrees": {"in the plane": 168.3, "across the plane": 180.0}, "electronic_permittivity_r2scan": 4.78, "share_of_exact_exchange": 0.209, "orbitals_of_the_edges_r2scan": {"valence": {"O 2p": 0.999}, "conduction": {"O 2p": 0.012, "Ta 5d": 0.988}}, "gap_eV": {"r²SCAN": 2.805, "HSE06": 3.76, "dielectric-dependent hybrid": 4.149, "that hybrid with spin–orbit coupling": 4.009}, "structure_before_relaxing_A": {"symbols": ["O", "O", "O", "O", "O", "O", "O", "O", "O", "O", "O", "O", "Ta", "Ta", "Ta", "Ta", "K", "Na", "K", "Na"], "cell": [[5.524, 0.0, 0.0], [0.0, 5.524, 0.0], [0.0, 0.0, 7.909714]], "positions": [[1.2429, 1.5191, -0.197741], [4.0049, 1.2429, 0.197741], [1.5191, 4.2811, -0.197741], [4.2811, 4.0049, 0.197741], [0.276203, 0.0, 1.977429], [2.485797, 2.762, 1.977429], [1.5191, 1.2429, 4.152598], [4.2811, 1.5191, 3.757116], [1.2429, 4.0049, 4.152598], [4.0049, 4.2811, 3.757116], [-0.276203, 0.0, 5.932286], [3.038203, 2.762, 5.932286], [0.0, 0.0, 0.0], [2.762, 2.762, 0.0], [0.0, 0.0, 3.954857], [2.762, 2.762, 3.954857], [2.762, 0.0, 1.977429], [0.0, 2.762, 1.977429], [2.762, 0.0, 5.932286], [0.0, 2.762, 5.932286]]}, "structure_after_relaxing_A": {"symbols": ["O", "O", "O", "O", "O", "O", "O", "O", "O", "O", "O", "O", "Ta", "Ta", "Ta", "Ta", "K", "Na", "K", "Na"], "cell": [[5.524, 0.0, 0.0], [0.0, 5.524, 0.0], [0.0, -4e-05, 7.978553]], "positions": [[1.226007, 1.535953, 7.9787], [4.015701, 1.253702, -0.0001], [1.508299, 4.270257, 7.978653], [4.297993, 3.988006, -0.000147], [-0.000165, -1e-05, 1.994638], [2.762197, 2.76199, 1.994638], [1.508299, 1.253682, 3.989176], [4.297993, 1.535973, 3.989424], [1.226007, 3.987986, 3.989129], [4.015701, 4.270278, 3.989376], [5.524165, -3e-05, 5.983914], [2.761803, 2.76197, 5.983914], [0.0, 0.0, -0.0], [2.762, 2.762, -0.0], [0.0, -2e-05, 3.989276], [2.762, 2.76198, 3.989276], [2.761964, -1e-05, 1.994638], [-5e-05, 2.76199, 1.994638], [2.762036, -3e-05, 5.983914], [5e-05, 2.76197, 5.983914]]}}], "superlattice": {"thicknesses_A": {"K₀.₅Na₀.₅TaO₃": 21.9, "Sr₀.₅Pb₀.₅TiO₃": 25.6}, "atoms_held": [1, 3, 6, 8, 11, 14, 17, 20, 23, 26, 29, 31, 34, 36, 39, 42, 45, 48, 51, 53, 56, 59, 63, 66, 70, 73, 76, 79, 82, 85, 89, 92, 95, 98, 102, 105, 108, 111, 115, 118], "structure_before_relaxing_A": {"symbols": ["O", "O", "O", "O", "O", "O", "O", "O", "O", "O", "O", "O", "O", "O", "O", "O", "O", "O", "O", "O", "O", "O", "O", "O", "O", "O", "O", "O", "O", "O", "O", "O", "O", "Ta", "Ta", "Ta", "Ta", "Ta", "Ta", "Ta", "Ta", "Ta", "Ta", "Ta", "K", "K", "K", "Na", "Na", "Na", "K", "K", "Na", "Na", "Na", "O", "O", "O", "O", "O", "O", "O", "O", "O", "O", "O", "O", "O", "O", "O", "O", "O", "O", "O", "O", "O", "O", "O", "O", "O", "O", "O", "O", "O", "O", "O", "O", "O", "O", "O", "O", "O", "O", "O", "Ti", "Ti", "Ti", "Ti", "Ti", "Ti", "Ti", "Ti", "Ti", "Ti", "Ti", "Ti", "Ti", "Sr", "Sr", "Sr", "Pb", "Pb", "Pb", "Sr", "Sr", "Sr", "Sr", "Pb", "Pb", "Pb"], "cell": [[5.524, 0.0, 0.0], [0.0, 5.524, 0.0], [0.0, -0.001514, 47.537065]], "positions": [[1.226007, 1.535993, 0.000147], [1.226007, 1.535953, 7.9787], [1.226007, 1.535913, 15.957253], [4.015701, 1.253662, 7.978453], [4.015701, 1.253622, 15.957006], [1.508299, 4.270297, 0.0001], [1.508299, 4.270257, 7.978653], [1.508299, 4.270217, 15.957206], [4.297993, 3.987966, 7.978406], [4.297993, 3.987926, 15.956959], [5.523835, -1e-05, 1.994638], [5.523835, -5e-05, 9.973191], [5.523835, -9e-05, 17.951744], [2.762197, 2.76199, 1.994638], [2.762197, 2.76195, 9.973191], [2.762197, 2.76191, 17.951744], [1.508299, 1.253682, 3.989176], [1.508299, 1.253642, 11.967729], [1.508299, 1.253602, 19.946282], [4.297993, 1.535973, 3.989424], [4.297993, 1.535933, 11.967977], [4.297993, 1.535893, 19.94653], [1.226007, 3.987986, 3.989129], [1.226007, 3.987946, 11.967682], [1.226007, 3.987906, 19.946235], [4.015701, 4.270278, 3.989376], [4.015701, 4.270238, 11.967929], [4.015701, 4.270198, 19.946482], [0.000165, -3e-05, 5.983914], [0.000165, -7e-05, 13.962467], [2.761803, 2.76197, 5.983914], [2.761803, 2.76193, 13.962467], [2.761803, 2.76189, 21.94102], [0.0, 0.0, 0.0], [0.0, -4e-05, 7.978553], [0.0, -8e-05, 15.957106], [2.762, 2.76196, 7.978553], [2.762, 2.76192, 15.957106], [0.0, -2e-05, 3.989276], [0.0, -6e-05, 11.967829], [0.0, -0.0001, 19.946382], [2.762, 2.76198, 3.989276], [2.762, 2.76194, 11.967829], [2.762, 2.7619, 19.946382], [2.761964, -1e-05, 1.994638], [2.761964, -5e-05, 9.973191], [2.761964, -9e-05, 17.951744], [5.52395, 2.76199, 1.994638], [5.52395, 2.76195, 9.973191], [5.52395, 2.76191, 17.951744], [2.762036, -3e-05, 5.983914], [2.762036, -7e-05, 13.962467], [5e-05, 2.76197, 5.983914], [5e-05, 2.76193, 13.962467], [5e-05, 2.76189, 21.94102], [1.302076, 1.459686, 23.908208], [1.302076, 1.459254, 31.783914], [1.302076, 1.458822, 39.65962], [4.034613, 1.272384, 23.911543], [4.034613, 1.271952, 31.787249], [4.034613, 1.27152, 39.662955], [4.034613, 1.272602, 0.001596], [1.489387, 4.25118, 23.908351], [1.489387, 4.250748, 31.784057], [1.489387, 4.250316, 39.659763], [4.221924, 4.063878, 23.911687], [4.221924, 4.063446, 31.787393], [4.221924, 4.063014, 39.663099], [4.221924, 4.064096, 0.00174], [0.002323, -0.000326, 25.878874], [0.002323, -0.000758, 33.75458], [0.002323, -0.00119, 41.630286], [2.759431, 2.761674, 25.878874], [2.759431, 2.761242, 33.75458], [2.759431, 2.76081, 41.630286], [1.489387, 1.272169, 27.849397], [1.489387, 1.271737, 35.725103], [1.489387, 1.271305, 43.600809], [4.221924, 1.45947, 27.84606], [4.221924, 1.459038, 35.721766], [4.221924, 1.458606, 43.597472], [1.302076, 4.063662, 27.84954], [1.302076, 4.06323, 35.725246], [1.302076, 4.062798, 43.600952], [4.034613, 4.250964, 27.846204], [4.034613, 4.250532, 35.72191], [4.034613, 4.2501, 43.597616], [5.521677, -0.00011, 21.941021], [5.521677, -0.000542, 29.816727], [5.521677, -0.000974, 37.692433], [5.521677, -0.001406, 45.568139], [2.764569, 2.761458, 29.816727], [2.764569, 2.761026, 37.692433], [2.764569, 2.760594, 45.568139], [0.0, -0.000218, 23.909947], [0.0, -0.00065, 31.785653], [0.0, -0.001082, 39.661359], [2.762, 2.761782, 23.909947], [2.762, 2.76135, 31.785653], [2.762, 2.760918, 39.661359], [2.762, 2.762, -0.0], [0.0, -0.000434, 27.8478], [0.0, -0.000866, 35.723506], [0.0, -0.001298, 43.599212], [2.762, 2.761566, 27.8478], [2.762, 2.761134, 35.723506], [2.762, 2.760702, 43.599212], [2.762085, -0.000326, 25.878874], [2.762085, -0.000758, 33.75458], [2.762085, -0.00119, 41.630286], [0.00027, 2.761674, 25.878874], [0.00027, 2.761242, 33.75458], [0.00027, 2.76081, 41.630286], [2.761915, -0.00011, 21.941021], [2.761915, -0.000542, 29.816727], [2.761915, -0.000974, 37.692433], [2.761915, -0.001406, 45.568139], [5.52373, 2.761458, 29.816727], [5.52373, 2.761026, 37.692433], [5.52373, 2.760594, 45.568139]]}, "structure_after_relaxing_A": {"symbols": ["O", "O", "O", "O", "O", "O", "O", "O", "O", "O", "O", "O", "O", "O", "O", "O", "O", "O", "O", "O", "O", "O", "O", "O", "O", "O", "O", "O", "O", "O", "O", "O", "O", "Ta", "Ta", "Ta", "Ta", "Ta", "Ta", "Ta", "Ta", "Ta", "Ta", "Ta", "K", "K", "K", "Na", "Na", "Na", "K", "K", "Na", "Na", "Na", "O", "O", "O", "O", "O", "O", "O", "O", "O", "O", "O", "O", "O", "O", "O", "O", "O", "O", "O", "O", "O", "O", "O", "O", "O", "O", "O", "O", "O", "O", "O", "O", "O", "O", "O", "O", "O", "O", "O", "Ti", "Ti", "Ti", "Ti", "Ti", "Ti", "Ti", "Ti", "Ti", "Ti", "Ti", "Ti", "Ti", "Sr", "Sr", "Sr", "Pb", "Pb", "Pb", "Sr", "Sr", "Sr", "Sr", "Pb", "Pb", "Pb"], "cell": [[5.524, 0.0, 0.0], [0.0, 5.524, 0.0], [0.0, -0.001514, 47.537065]], "positions": [[1.296325, 1.483747, -0.01433], [1.226007, 1.535953, 7.9787], [1.230282, 1.53186, 15.961825], [4.015701, 1.253662, 7.978453], [4.020812, 1.258739, 15.953667], [1.482929, 4.230352, -0.053145], [1.508299, 4.270257, 7.978653], [1.503429, 4.265353, 15.954583], [4.297993, 3.987966, 7.978406], [4.293892, 3.992247, 15.961798], [5.522538, -0.000152, 2.007532], [5.523835, -5e-05, 9.973191], [5.523712, 0.0011, 17.955972], [2.761929, 2.762398, 1.995571], [2.762197, 2.76195, 9.973191], [2.763124, 2.761396, 17.955999], [1.511714, 1.247089, 3.990175], [1.508299, 1.253642, 11.967729], [1.610164, 1.152162, 20.008168], [4.304055, 1.54013, 3.992717], [4.297993, 1.535933, 11.967977], [4.361219, 1.598955, 19.938041], [1.218899, 3.98421, 3.992566], [1.226007, 3.987946, 11.967682], [1.162866, 3.924628, 19.934909], [4.010646, 4.277651, 3.99132], [4.015701, 4.270238, 11.967929], [3.914333, 4.37199, 20.007433], [-0.000219, 8e-05, 5.9882], [0.000165, -7e-05, 13.962467], [2.761085, 2.761955, 5.984577], [2.761803, 2.76193, 13.962467], [2.761466, 2.76347, 21.916643], [0.000444, -0.001991, 0.052386], [0.0, -4e-05, 7.978553], [-7.1e-05, -0.000149, 15.95967], [2.762, 2.76196, 7.978553], [2.761939, 2.76179, 15.959665], [-0.000803, -0.00043, 4.012623], [0.0, -6e-05, 11.967829], [0.000358, -5.2e-05, 19.963373], [2.761334, 2.761706, 3.976354], [2.762, 2.76194, 11.967829], [2.762248, 2.762158, 19.963401], [2.761597, -0.000314, 1.967535], [2.761964, -5e-05, 9.973191], [2.762012, -7.3e-05, 17.934035], [5.524512, 2.760207, 1.984153], [5.52395, 2.76195, 9.973191], [5.523542, 2.761535, 17.927093], [2.761511, -6.4e-05, 5.986302], [2.762036, -7e-05, 13.962467], [-0.000283, 2.761553, 5.985154], [5e-05, 2.76193, 13.962467], [0.000854, 2.762849, 22.124854], [1.342439, 1.419473, 23.89935], [1.302076, 1.459254, 31.783914], [1.299082, 1.457259, 39.658622], [4.068857, 1.306688, 23.90789], [4.034613, 1.271952, 31.787249], [4.036479, 1.269289, 39.660243], [4.038104, 1.295958, -0.053005], [1.455722, 4.217565, 23.909609], [1.489387, 4.250748, 31.784057], [1.486918, 4.253254, 39.657641], [4.181512, 4.104413, 23.901036], [4.221924, 4.063446, 31.787393], [4.224595, 4.065061, 39.660228], [4.222689, 4.044234, -0.0164], [0.000754, 0.000648, 25.870763], [0.002323, -0.000758, 33.75458], [3.2e-05, -0.000985, 41.628358], [2.761453, 2.760854, 25.870735], [2.759431, 2.761242, 33.75458], [2.760577, 2.761981, 41.617752], [1.483211, 1.278674, 27.846464], [1.489387, 1.271737, 35.725103], [1.478353, 1.277156, 43.592482], [4.213758, 1.451309, 27.841559], [4.221924, 1.459038, 35.721766], [4.214188, 1.448263, 43.589788], [1.310762, 4.072348, 27.842762], [1.302076, 4.06323, 35.725246], [1.307477, 4.074654, 43.59088], [4.041061, 4.244855, 27.844006], [4.034613, 4.250532, 35.72191], [4.043017, 4.24622, 43.593256], [5.524908, -0.001748, 21.916641], [5.522187, -0.000789, 29.813329], [5.521677, -0.000974, 37.692433], [5.523303, 0.001298, 45.564945], [2.76395, 2.761721, 29.813165], [2.764569, 2.761026, 37.692433], [2.759607, 2.76018, 45.550266], [0.001036, 0.000312, 23.918974], [0.0, -0.00065, 31.785653], [-0.00013, -0.001892, 39.641942], [2.76272, 2.762371, 23.919014], [2.762, 2.76135, 31.785653], [2.76224, 2.760459, 39.67756], [2.76315, 2.759368, 0.085256], [-0.00022, -0.000528, 27.847767], [0.0, -0.000866, 35.723506], [-0.000153, -0.003041, 43.557373], [2.762047, 2.761392, 27.847829], [2.762, 2.761134, 35.723506], [2.762459, 2.75959, 43.636457], [2.762391, 2.9e-05, 25.882272], [2.762085, -0.000758, 33.75458], [2.761535, -0.001399, 41.624539], [0.000259, 2.761706, 25.828735], [0.00027, 2.761242, 33.75458], [0.000615, 2.759239, 41.614794], [2.762684, 0.00019, 22.084107], [2.762065, -0.00043, 29.813876], [2.761915, -0.000974, 37.692433], [2.761918, -0.002465, 45.539487], [5.524091, 2.76161, 29.803151], [5.52373, 2.761026, 37.692433], [5.52605, 2.757398, 45.528808]]}}, "run_times": ["r²SCAN relaxation of a strained layer in the DFT code, 4 runs (20 atoms): 28 to 56 s each on 16 vCPUs (AMD EPYC, Intel Xeon).", "r²SCAN bands and permittivity of a strained layer in the DFT code, 2 runs (20 atoms): 72 to 89 s each on 16 vCPUs (AMD EPYC).", "r²SCAN, HSE06, dielectric-dependent hybrid and spin–orbit levels of a strained layer in the DFT code, 2 runs (20 atoms): 105 to 134 s each on 16 vCPUs (AMD EPYC, Intel Xeon).", "r²SCAN relaxation of the superlattice (120 atoms): 248 s on 16 vCPUs (Intel Xeon)."]}